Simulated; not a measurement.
{"formula": "NaGdTeS", "space_group": "R3m", "property": "orbital make-up of the electronic states", "method": {"name": "r²SCAN+rVV10, with Löwdin's projections of the states", "program": "our DFT code", "known_error": "In our tests on 61 crystals, our DFT code and VASP agreed within 0.05 eV on a centre and 1 point on a share nine times in ten, but another choice of orbitals often changes a share by 10 to 60% of itself, and typically moves a centre by 0.1 eV, or by 0.3 for an early metal's d and 0.7 for a metal's p."}, "notes": ["Our DFT code projects the states on free atoms' orbitals, made orthogonal by Löwdin's method, and our own script averages over energy, so counts and shares are approximate.", "A shell's centre is the mean energy of the middle 80% of its filled states, over all its element's atoms, and its marks are the means around their 10% and 90% points. Its count includes its share of the bonds, so a formally empty shell has one too.", "r²SCAN puts Gd's filled 4f states about 3 eV too high, and its empty ones too low.", "Energies are from the valence-band top, and states are counted down to −12 eV, or −17 for Gd 5d, Te 5s, Te 5p and S 3p. A shell may have gaps between its marks, so its centre is a mean and needn't be a level. Weight in a distant band can pull a mark far out, and the centre too.", "The shares of the highest filled and the lowest empty state are means over any states that are degenerate with them. Those within 0.3 eV can differ, since a flatter band nearby can outweigh that state.", "The rest of the states lies in shells that aren't named, such as most elements' outer s, or in no orbital, as between the atoms. Most metals' empty p shells aren't projected on, so their neighbours' counts and shares take in part of that weight.", "The d shell of Gd is wide enough to take in part of the neighbours' states, so its weight in the filled states can be too high.", "These states are calculated without spin–orbit coupling, which would split Gd 4f and Te 5p.", "The remaining notes are on the crystal's structure and ground state.", "The gap in r²SCAN+rVV10 is typically 20 to 30% too narrow, by our tests.", "With spin–orbit coupling a gap in r²SCAN+rVV10 is usually too narrow, so it needn't be nearer the real one than the gap without.", "r²SCAN+rVV10 can choose the wrong magnetic order, or give one to a crystal that really has none."], "structure": {"cell": {"a": 4.206, "c": 21.102}, "sites": [["Na", "3a", 0, 0, 0], ["Gd", "3a", 0, 0, 0.4826], ["Te", "3a", 0, 0, 0.2388], ["S", "3a", 0, 0, 0.7498]], "relaxed_in": "r²SCAN+rVV10", "starting_structure": "a calculated one from the Open Quantum Materials Database"}, "values": {"filled_shells": {"Gd 5d": {"electrons_per_atom": 1.8, "centre_eV": null, "lower_mark_eV": null, "upper_mark_eV": -1.0}, "Gd 4f": {"electrons_per_atom": 7.1, "centre_eV": -4.98, "lower_mark_eV": -5.0, "upper_mark_eV": -5.0}, "Te 5s": {"electrons_per_atom": 1.7, "centre_eV": -10.14, "lower_mark_eV": -10.4, "upper_mark_eV": -9.3}, "Te 5p": {"electrons_per_atom": 4.8, "centre_eV": -1.63, "lower_mark_eV": -3.1, "upper_mark_eV": -0.6}, "S 3p": {"electrons_per_atom": 4.9, "centre_eV": -2.76, "lower_mark_eV": -3.6, "upper_mark_eV": -1.5}}, "shares_within_0.3_eV_of_the_valence_band_top_percent": {"Te 5p": 73, "S 3p": 11, "Gd 5d": 11, "Gd 4f": 4, "the rest": 1}, "shares_within_0.3_eV_of_the_conduction_band_bottom_percent": {"Gd 5d": 57, "Gd 4f": 28, "S 3p": 4, "Te 5p": 2, "the rest": 9}, "shares_of_the_highest_filled_state_percent": {"Te 5p": 73, "S 3p": 13, "Gd 5d": 7, "Gd 4f": 6, "the rest": 1}, "shares_of_the_lowest_empty_state_percent": {"Gd 5d": 77, "S 3p": 7, "Gd 4f": 4, "Te 5p": 2, "the rest": 11}}, "ground_state": {"method": "r²SCAN+rVV10", "program": "our DFT code", "energy_above_hull_meV_per_atom": 36, "magnetic_order": "antiferromagnetic"}, "notes_on_the_results": {"notes": ["Part of Gd 5d lies far down, among the s bands, which pull its lower mark down to −10.6 eV, and can pull its centre too, which comes out at −3.21 eV, so neither is given as a value."]}, "run_times": {"this_property": ["Our DFT code, r²SCAN+rVV10 single point with density of states (16 atoms, 48 k-points, 448-point k-mesh for the density of states, spin-polarised): 3.9 min on 16 vCPUs (Intel Xeon)."]}}